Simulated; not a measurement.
{"formula": "Cu2Au5Al2", "space_group": "P1", "property": "Mössbauer parameters", "of": {"nucleus": "197Au"}, "method": {"name": "r²SCAN", "program": "dft", "known_error": "Those of linear gold(I) were 11 to 38% too small, and those of square-planar gold(III) up to 1.9 mm/s off, most of all where the measured one is near zero."}, "notes": ["Spin–orbit coupling is left out, which can move the gradients at and beside Au. In our tests it moved some heavy elements' by next to nothing, and Bi's in Bi₂Se₃ by over half.", "Where the asymmetry is near 1, the signs and Vzz's axis say little."], "caution": "Some of these results are doubtful; see the notes after them.", "values": {"sites": {"Au1": {"isomer_shift_mm_per_s": null, "quadrupole_splitting_mm_per_s": -1.32, "Vzz_1e21_V_per_m2": -11.1, "asymmetry": 0.88, "Vzz_axis": "at 76° to its shortest bond (to Al)"}, "Au2": {"isomer_shift_mm_per_s": null, "quadrupole_splitting_mm_per_s": -0.79, "Vzz_1e21_V_per_m2": -7.01, "asymmetry": 0.59, "Vzz_axis": "at 81° to its shortest bond (to Al)"}, "Au3": {"isomer_shift_mm_per_s": null, "quadrupole_splitting_mm_per_s": 0.98, "Vzz_1e21_V_per_m2": 8.05, "asymmetry": 0.96, "Vzz_axis": "at 28° to its shortest bond (to Al)"}, "Au4": {"isomer_shift_mm_per_s": null, "quadrupole_splitting_mm_per_s": -1.09, "Vzz_1e21_V_per_m2": -10.1, "asymmetry": 0.31, "Vzz_axis": "at 50° to its shortest bond (to Cu)"}, "Au5": {"isomer_shift_mm_per_s": null, "quadrupole_splitting_mm_per_s": -0.26, "Vzz_1e21_V_per_m2": -2.29, "asymmetry": 0.62, "Vzz_axis": "at 73° to its shortest bond (to Al)"}, "Au6": {"isomer_shift_mm_per_s": null, "quadrupole_splitting_mm_per_s": -0.92, "Vzz_1e21_V_per_m2": -7.84, "asymmetry": 0.8, "Vzz_axis": "at 63° to its shortest bond (to Al)"}, "Au7": {"isomer_shift_mm_per_s": null, "quadrupole_splitting_mm_per_s": 0.75, "Vzz_1e21_V_per_m2": 6.12, "asymmetry": 0.98}, "Au8": {"isomer_shift_mm_per_s": null, "quadrupole_splitting_mm_per_s": 1.11, "Vzz_1e21_V_per_m2": 9.83, "asymmetry": 0.62, "Vzz_axis": "at 87° to its shortest bond (to Al)"}, "Au9": {"isomer_shift_mm_per_s": null, "quadrupole_splitting_mm_per_s": 0.97, "Vzz_1e21_V_per_m2": 8.16, "asymmetry": 0.89, "Vzz_axis": "at 59° to its shortest bond (to Cu)"}, "Au10": {"isomer_shift_mm_per_s": null, "quadrupole_splitting_mm_per_s": -0.96, "Vzz_1e21_V_per_m2": -8.2, "asymmetry": 0.82, "Vzz_axis": "at 76° to its shortest bond (to Al)"}}}, "structure": {"cell": {"a": 5.734, "b": 7.297, "c": 7.507, "alpha": 113.66, "beta": 90.85, "gamma": 101.24}, "sites": [["Cu", "1a", 0, 0, 0], ["Cu", "1a", 0.095, 0.3501, 0.3266], ["Cu", "1a", 0.2291, 0.9324, 0.66], ["Cu", "1a", 0.5679, 0.2545, 0.6725], ["Au", "1a", 0.2388, 0.0268, 0.3438], ["Au", "1a", 0.3053, 0.3153, 0.966], ["Au", "1a", 0.3821, 0.5672, 0.6677], ["Au", "1a", 0.3956, 0.6769, 0.3275], ["Au", "1a", 0.4605, 0.9702, 0.9862], ["Au", "1a", 0.7159, 0.6774, 0.015], ["Au", "1a", 0.7438, 0.9393, 0.6688], ["Au", "1a", 0.749, 0.0613, 0.3407], ["Au", "1a", 0.8193, 0.3269, 0.0287], ["Au", "1a", 0.8865, 0.5744, 0.6377], ["Al", "1a", 0.0494, 0.2515, 0.6544], ["Al", "1a", 0.1661, 0.6576, -0.003], ["Al", "1a", 0.5496, 0.3477, 0.3196], ["Al", "1a", 0.9187, 0.6975, 0.3478]], "relaxed_in": "r²SCAN", "starting_structure": "a calculated one from the Alexandria database"}, "ground_state": {"method": "r²SCAN", "program": "dft", "energy_above_hull_meV_per_atom": 39, "magnetic_order": "none"}, "notes_on_the_results": {"notes": ["The parameters are for atoms at rest. Velocities are for the γ ray of 77.3 keV. The splitting has the sign of eQVzz, for the ground level's tabulated quadrupole moment Q of +547 mb (Stone, IAEA, INDC(NDS)-0833, 2021). A site's number counts its element's sites in the structure's order.", "At Au1 the isomer shift comes out as +2.20 mm/s.", "At Au2 the isomer shift comes out as +1.92 mm/s.", "At Au3 the isomer shift comes out as +1.43 mm/s.", "At Au4 the isomer shift comes out as +1.85 mm/s.", "At Au5 the isomer shift comes out as +1.35 mm/s.", "At Au5, a coarser mesh of k-points changes the quadrupole splitting by 0.06 mm/s.", "At Au6 the isomer shift comes out as +1.41 mm/s.", "At Au7 the isomer shift comes out as +1.71 mm/s.", "At Au7 the asymmetry is so near 1 that the quadrupole splitting and Vzz have no sign.", "At Au8 the isomer shift comes out as +1.46 mm/s.", "At Au9 the isomer shift comes out as +1.87 mm/s.", "At Au9, a coarser mesh of k-points changes the quadrupole splitting by 0.05 mm/s.", "At Au10 the isomer shift comes out as +2.10 mm/s.", "By Löwdin's projections in the DFT code, Au1's d orbitals hold 9.66 electrons, and dxy + dx²−y² − (dxz + dyz)/2 − dz² is −0.03, with z along the axis of Vzz; Au4's d orbitals hold 9.67 electrons, and dxy + dx²−y² − (dxz + dyz)/2 − dz² is +0.01, with z along the axis of Vzz; Au8's d orbitals hold 9.70 electrons, and dxy + dx²−y² − (dxz + dyz)/2 − dz² is +0.01, with z along the axis of Vzz. These counts move charge from anions to cations, so they compare only between sites with like neighbours, and to about 0.03 electron. A positive imbalance makes Vzz more positive, but uneven p orbitals, which aren't counted, often outweigh it.", "The isomer shift is against a source in Pt, from the density at the nucleus by a straight line that is fitted to the measured shifts of 12 sites. It misses those by nearly a fifth of their range, so the shift isn't given as a value."]}, "run_times": {"this_property": ["r²SCAN single point with electric field gradients (18 atoms, 693 k-points): 4.1 min on 16 vCPUs (Intel Xeon).", "r²SCAN single point with electric field gradients on a coarser k-mesh as a check (18 atoms, 336 k-points): 3.4 min on 16 vCPUs (Intel Xeon).", "r²SCAN single point (18 atoms, 324 k-points): 95 s on 16 vCPUs (Intel Xeon).", "Together these used 2.4 vCPU-hours."]}}